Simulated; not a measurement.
{"formula": "CrMnCo4", "space_group": "C2/m", "property": "magnetocrystalline anisotropy and orbital moments", "method": {"name": "r²SCAN with spin–orbit coupling, in the projected form, by second variation, summed by tetrahedra, without the spins' canting", "program": "dft", "known_error": "On 20 ferromagnetic metals in our tests, given their measured structures and orders, it had the measured easy direction for 16 and the anisotropy constant within a factor of two for 10, but another order can reverse its sign. r²SCAN has no unique form for spins that can tilt. On 60 random magnets with small cells, in the DFT code but with smearing, older PAW data and coarser k-meshes, the spin–orbit part in its multicollinear form, which we trust less, differed from the projected form's by a median of 21%, and had the other sign for 6."}, "notes": ["The anisotropy field is 2K/M, the magnetic hardness is √(K/μ₀M²), and the bound on the energy product is for a coercivity as large as that field.", "The anisotropy is for 0 K, and includes the dipolar energy. We haven't tested the orbital moments against measurements.", "The remaining notes are on the crystal's structure and ground state.", "r²SCAN puts the magnetic metals Cr, Fe and Co too low in energy beside many of their compounds, so one that has been made can seem unstable, most of all where that element is among its competing phases.", "r²SCAN can give a metal moments that are too large, or that the real one lacks, and can choose the wrong order."], "values": {"anisotropy_constant_MJ_per_m3": 0.95, "anisotropy_energy_meV_per_magnetic_atom": 0.069, "easy_axis": "[−0.88 0 1]", "direction_is_clear_of_the_k_point_error": true, "anisotropy_field_T": 2.2, "magnetic_hardness_parameter": 1.0, "bound_on_the_energy_product_kJ_per_m3": 236, "spin_magnetisation_T": 1.09, "orbital_moments_μB": {"spins along [−0.88 0 1]": {"Cr": -0.001, "Mn": 0.016, "Co1": 0.074, "Co2": 0.07}, "spins along b": {"Cr": -0.008, "Mn": 0.013, "Co1": 0.083, "Co2": 0.066}}}, "structure": {"cell": {"a": 7.623, "b": 3.803, "c": 4.925, "beta": 101.31}, "sites": [["Cr", "2a", 0, 0, 0], ["Mn", "2c", 0, 0, 0.5], ["Co", "4i", 0.3228, 0, 0.1764], ["Co", "4i", 0.3377, 0, 0.6781]], "relaxed_in": "r²SCAN", "starting_structure": "a calculated one from the Alexandria database"}, "ground_state": {"method": "r²SCAN", "program": "dft", "energy_above_hull_meV_per_atom": 159, "magnetic_order": "ferrimagnetic"}, "notes_on_the_results": {"notes": ["In the calculated order, spins are opposed in all of the Co1–Cr pairs at 2.44 Å and in none of the Co1–Co2 pairs at 2.45 Å. An element's sites are numbered as they come in the structure. The real crystal's pattern can be another.", "Spin–orbit coupling is added to the collinear state by second variation. In r²SCAN the spin moments within atomic spheres are Cr −2.98, Mn 3.24, Co1 1.75, Co2 1.78 μB. The magnetic atoms are taken to be those of Cr, Mn, Co1 and Co2.", "The easiest direction is [−0.88 0 1]. Spins along b cost 0.069 meV per magnetic atom more, and along [0.53 0 1], the hardest, 0.069. The barrier between the first two is K = 0.95 MJ/m³, to within about 0.02 from the k-points and how they are summed.", "In meV per magnetic atom, the energy along b less that along [−0.88 0 1] is made of +0.085 from spin–orbit coupling in second variation with smearing, +0.001 from removing the smearing and −0.017 from the dipolar fields between the atoms (without a sample's shape). Half the change in each element's spin–orbit energy is Cr −0.004, Mn +0.019, Co +0.068. That splits what two elements cause together equally between them, and would add up to the first part if second order were exact.", "Orbital moments are means over a site's atoms, projected on orthogonalised (Löwdin) atomic orbitals, in second variation, and positive where parallel to the atom's spin.", "The dipolar part is summed over the spin density of the run without spin–orbit coupling. It leaves out each atom's field on itself, taking an atom to be all the points that lie nearest to it.", "In its projected form, r²SCAN sees the spin density only along the direction that is being tested, so a tilt of the spins away from that direction has no exchange field. Symmetry lets the spins cant when they lie along some of these directions. The projected form leaves out the energy of that canting, which can exceed the whole anisotropy, and reverse its sign.", "The finest k-mesh has 4,608 points. The directions' energies are summed on it by tetrahedra, which have no smearing but converge more slowly with the k-mesh. The density, the spin and orbital moments and the elements' shares have a Gaussian smearing of 0.1 eV. The PAW data and the cutoff, of 561 eV, are the defaults of the DFT code."]}, "run_times": {"this_property": ["r²SCAN single point (6 atoms, 576 k-points, spin-polarised): 37 s on 4 vCPUs (Intel Xeon).", "NumPy and SciPy, dipolar sum over the spin density: 4 s on 4 vCPUs (Intel Xeon).", "r²SCAN single point with force-theorem magnetic anisotropy, continued from the converged state (6 atoms, 576 k-points, 4,608-point k-mesh for the non-self-consistent bands, spin-polarised): 10 min on 4 vCPUs (Intel Xeon).", "Together these used 43 vCPU-minutes."]}}